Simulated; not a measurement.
{"series": "Au adatoms on α-Al₂O₃(0001), with different endings", "what_changes": "the surface's ending", "about": "These values are gathered from the members' own records, and the series may have further members that aren't given here. A pair of members is compared in the methods that have both. The methods disagree on it if two put it in opposite orders, each by more than any stated margin, and it's otherwise too close to tell if one is within that margin. Signs are counted likewise. A percentage is null where the mean size is within the margin. Agreement between methods doesn't show that they're right.", "quantities": [{"quantity": "barrier for hopping, in the easiest direction, in eV", "methods_and_checks": ["Plane-wave PAW in the DFT code. Sites and paths were searched on a learned potential that was corrected to each member's first method, and were converged in every semilocal one, while any hybrid's values are single points. A barrier for hopping is the highest saddle on the lowest route that was found from the adatom's lowest site to a copy of it, less that site's energy. On flat faces, mostly of metals, r²SCAN+rVV10's barriers have a median error of 26% against 87 measurements, which misses our mark of 20%. Only 9 of them weren't on metals."], "members": [{"member": "bare α-Al₂O₃(0001)", "r²SCAN+rVV10": 0.244, "rev-vdW-DF2": 0.224, "PBEsol": 0.253, "HSE06": 0.251}, {"member": "hydroxylated α-Al₂O₃(0001), with 15.3 bridging OH per nm²", "note": "Its own record lists a doubt. The search's lowest site opens no bond of the surface's caps. A separate start, with the atom inside one of the surface's bonds to H, ended with one O–H bond open, 0.73 eV higher in r²SCAN+rVV10. That is only a local minimum, and other such structures, which can be far lower, weren't sought.", "r²SCAN+rVV10": 0.44, "rev-vdW-DF2": 0.399, "PBEsol": 0.419, "HSE06": 0.33}], "agreement": {"margin": 0.02, "all methods": {"on_each_member's_sign": {"agree": 2, "disagree": 0}, "on_each_pair's_order": {"agree": 1, "disagree": 0}}, "rev-vdW-DF2 against r²SCAN+rVV10": {"on_each_member's_sign": {"agree": 2, "disagree": 0}, "on_each_pair's_order": {"agree": 1, "disagree": 0}, "mean_difference": -0.0305, "mean_absolute_difference_as_percent_of_the_mean_size": 8.9, "mean_absolute_difference_in_changes_between_members_as_percent_of_their_mean_size": 10.7}, "PBEsol against r²SCAN+rVV10": {"on_each_member's_sign": {"agree": 2, "disagree": 0}, "on_each_pair's_order": {"agree": 1, "disagree": 0}, "mean_difference": -0.006, "mean_absolute_difference_as_percent_of_the_mean_size": 4.4, "mean_absolute_difference_in_changes_between_members_as_percent_of_their_mean_size": 15.3}, "HSE06 against r²SCAN+rVV10": {"on_each_member's_sign": {"agree": 2, "disagree": 0}, "on_each_pair's_order": {"agree": 1, "disagree": 0}, "mean_difference": -0.0515, "mean_absolute_difference_as_percent_of_the_mean_size": 17.1, "mean_absolute_difference_in_changes_between_members_as_percent_of_their_mean_size": 59.7}}}, {"quantity": "adsorption energy, in eV", "methods_and_checks": ["Plane-wave PAW in the DFT code. Sites and paths were searched on a learned potential that was corrected to each member's first method, and were converged in every semilocal one, while any hybrid's values are single points. An adsorption energy is from the clean slab and the free atom, and is negative where the atom binds. Against 26 measured adsorption energies of metal atoms, nearly all on metals, r²SCAN+rVV10's median error is 26% (0.53 eV; always guessing the measured median gives 15%), and it binds too strongly in 21. That misses our mark of 10%."], "members": [{"member": "bare α-Al₂O₃(0001)", "r²SCAN+rVV10": -1.225, "rev-vdW-DF2": -1.015, "PBEsol": -1.01, "HSE06+D3(BJ)": -0.961}, {"member": "hydroxylated α-Al₂O₃(0001), with 15.3 bridging OH per nm²", "note": "Its own record lists a doubt. The search's lowest site opens no bond of the surface's caps. A separate start, with the atom inside one of the surface's bonds to H, ended with one O–H bond open, 0.73 eV higher in r²SCAN+rVV10. That is only a local minimum, and other such structures, which can be far lower, weren't sought.", "r²SCAN+rVV10": -1.022, "rev-vdW-DF2": -0.817, "PBEsol": -0.849, "HSE06+D3(BJ)": -0.782}], "agreement": {"margin": 0.02, "all methods": {"on_each_member's_sign": {"agree": 2, "disagree": 0}, "on_each_pair's_order": {"agree": 1, "disagree": 0}}, "rev-vdW-DF2 against r²SCAN+rVV10": {"on_each_member's_sign": {"agree": 2, "disagree": 0}, "on_each_pair's_order": {"agree": 1, "disagree": 0}, "mean_difference": 0.208, "mean_absolute_difference_as_percent_of_the_mean_size": 18.5, "mean_absolute_difference_in_changes_between_members_as_percent_of_their_mean_size": 2.5}, "PBEsol against r²SCAN+rVV10": {"on_each_member's_sign": {"agree": 2, "disagree": 0}, "on_each_pair's_order": {"agree": 1, "disagree": 0}, "mean_difference": 0.194, "mean_absolute_difference_as_percent_of_the_mean_size": 17.3, "mean_absolute_difference_in_changes_between_members_as_percent_of_their_mean_size": 20.7}, "HSE06+D3(BJ) against r²SCAN+rVV10": {"on_each_member's_sign": {"agree": 2, "disagree": 0}, "on_each_pair's_order": {"agree": 1, "disagree": 0}, "mean_difference": 0.252, "mean_absolute_difference_as_percent_of_the_mean_size": 22.4, "mean_absolute_difference_in_changes_between_members_as_percent_of_their_mean_size": 11.8}}}]}